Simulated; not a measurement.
{"formula": "Tl2Cu2NiF6", "space_group": "C2/m", "property": "effective masses", "method": {"name": "r²SCAN+U without spin–orbit coupling or phonons, as the bare bands' conductivity masses, averaged over each edge's carriers at 300 K", "program": "The DFT code and BoltzTraP2 26.3.1"}, "notes": ["A carrier's mass is the harmonic mean over directions.", "The distance to the next band is the least at one k-point, among the states within 0.1 eV of the edge.", "The masses are averaged over magnetic domains.", "Spin–orbit coupling on its heavy atoms can change the masses markedly.", "The moments are held in their order, which a real crystal may have lost at 300 K. Another order, even of nearly the same energy, can halve or double a heavy mass.", "Values are capped at 50 mₑ. A heavier mass is only rough, and the interpolation's noise can make it far too light.", "These masses can depend strongly on the U, and with the same U two codes differed by a quarter in one of our tests. Real carriers in such a crystal may hop as small polarons, which are left out.", "The remaining notes are on the crystal's structure and ground state.", "In our tests on five chlorides and bromides, the gap in r²SCAN with a U was up to 1.5 eV too narrow. We have tested no fluoride, whose gap may be several eV too narrow.", "With spin–orbit coupling a gap in r²SCAN+U is usually too narrow, so it needn't be nearer the real one than the gap without.", "r²SCAN+U can choose the wrong magnetic order, or give one to a crystal that really has none."], "caution": "Some of these results are doubtful; see the notes after them.", "structure": {"cell": {"a": 10.638, "b": 5.721, "c": 6.6, "beta": 125.24}, "sites": [["Tl", "4i", 0.2333, 0, 0.7794], ["Cu", "4i", 0.4025, 0, 0.5597], ["Ni", "2a", 0, 0, 0], ["F", "4i", 0.2318, 0, 0.2233], ["F", "8j", 0.0254, 0.2486, 0.8115]], "relaxed_in": "r²SCAN+U (U = 2.4 eV on Ni)", "starting_structure": "a calculated one from the Alexandria database"}, "values": {"electron_mass_mₑ": 0.72, "electron_masses_by_direction_mₑ": {"at 6° from the normal to the ab plane": 0.63, "along b": 0.67, "at 6° from a": 0.93}, "electron_density_of_states_mass_mₑ": 0.83, "effective_density_of_conduction_states_at_300_K_per_cm3": 1.9e+19, "distance_to_the_next_conduction_band_of_its_spin_eV": 0.28, "hole_mass_mₑ": 36, "hole_masses_by_direction_mₑ": {"along b": 28, "at 15° from the normal to the ab plane": 30, "at 15° from a": "over 50"}, "hole_density_of_states_mass_mₑ": 27, "effective_density_of_valence_states_at_300_K_per_cm3": 3.5e+21, "distance_to_the_next_valence_band_of_its_spin_eV": 0.0}, "ground_state": {"method": "r²SCAN+U", "program": "dft", "energy_above_hull_meV_per_atom": 120, "magnetic_order": "antiferromagnetic"}, "notes_on_the_results": {"notes": ["Holes: 27.9 mₑ along b, 30.0 at 15° from the normal to the ab plane and 70 at 15° from a, with a harmonic mean of 35.9. Their density-of-states mass, with all bands and valleys, is 27.0 mₑ. At the edge's own wavevector, the next band of its spin lies 0.04 eV lower. Among the states within 0.1 eV of the edge, that vertical distance falls to zero.", "The gap of these bands, 1.73 eV, is well under HSE06's, 3.04, but HSE06 can overstate the gaps of such compounds, so either may be the nearer.", "The magnetic cell is twice as large as the crystal's primitive cell. That folds the bands, so the next band can be the same one, brought from another wavevector."], "on_the_method": {"known_error": "We have no test on magnets or on bands as narrow as its holes', whose masses depend strongly on the functional and the U, and whose real carriers often hop as small polarons."}}, "run_times": {"this_property": ["r²SCAN+U single point with band energies, 6 runs (22 atoms, 144 k-points, spin-polarised): from 49 s (bands at 1 k-point) to 5.5 min (bands at 320 k-points) on 16 vCPUs (Intel Xeon), summing to 16 min.", "BoltzTraP2, band interpolation and Boltzmann transport (22 atoms, 24 bands, 598 irreducible k-points): 11 s on 4 vCPUs (Intel Xeon).", "Together these used 4.3 vCPU-hours."]}}